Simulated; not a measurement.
{"formula": "Zn2SnGeAs4", "space_group": "I-4", "property": "Seebeck coefficient against doping and temperature", "of": {"carriers": "electrons"}, "method": {"name": "Boltzmann equation at a constant relaxation time, on HSE06's bands with spin–orbit coupling, as our own script fitted them to its levels and r²SCAN's", "program": "The DFT code and BoltzTraP2 26.3.1", "known_error": "In our tests on 16 doped crystals with gaps under 1 eV in r²SCAN, it missed 66 measured coefficients by 20 μV/K in the median, and nine in ten by under 70."}, "notes": ["BoltzTraP2 interpolated the bands from 215 k-points that symmetry leaves distinct, and misses further points near the edges by about 1 meV.", "Each mass is that of one parabolic band with as many electrons and the same conductivity or Seebeck coefficient.", "The values without an axis are for grains of all orientations side by side.", "While one sign of carrier conducts, the coefficient depends on how the relaxation time changes with energy, and not on its length. The second set of values has scattering in proportion to the density of states, which in doped crystals missed measurements by more, nearly always falling short, and sometimes had the wrong sign.", "Doping only moves the Fermi level in the static crystal's bands, which is crude at 10²¹ per cm³. Phonon drag and polarons are left out, and whether the crystal can be so doped or so heated isn't calculated."], "caution": "Some of these results are doubtful; see the notes after them.", "values": {"net_doping_per_cm3": [1e+18, 1e+19, 1e+20, 1e+21], "seebeck_coefficient_microvolt_per_K": {"300 K": [-142, -45, -61, null], "600 K": [-235, -115, -113, null], "900 K": [-340, -203, -159, null]}, "seebeck_coefficient_with_scattering_by_density_of_states_microvolt_per_K": {"300 K": [-93, -7, 15, null], "600 K": [-164, -22, 60, null], "900 K": [-228, -63, 48, null]}, "seebeck_coefficient_by_axis_microvolt_per_K": {"a": {"300 K": [-142, -46, -62, null], "600 K": [-235, -116, -115, null], "900 K": [-342, -207, -163, null]}, "c": {"300 K": [-142, -44, -59, null], "600 K": [-233, -111, -108, null], "900 K": [-334, -196, -151, null]}}, "conductivity_over_relaxation_time_1e18_per_ohm_m_s": {"300 K": [0.44, 3.1, 14, null], "600 K": [0.38, 2.8, 14, null], "900 K": [0.28, 2.2, 13, null]}, "conductivity_over_relaxation_time_by_axis_1e18_per_ohm_m_s": {"a": {"300 K": [0.45, 3.2, 15, null], "600 K": [0.38, 2.8, 14, null], "900 K": [0.29, 2.3, 14, null]}, "c": {"300 K": [0.43, 3.0, 13, null], "600 K": [0.37, 2.6, 12, null], "900 K": [0.27, 2.1, 11, null]}}, "undoped_seebeck_coefficient_microvolt_per_K": {"600 K": -492, "900 K": -315}, "undoped_seebeck_coefficient_with_scattering_by_density_of_states_microvolt_per_K": {"600 K": -670, "900 K": -440}, "undoped_seebeck_coefficient_by_axis_microvolt_per_K": {"a": {"600 K": -498, "900 K": -322}, "c": {"600 K": -480, "900 K": -299}}, "undoped_conductivity_over_relaxation_time_1e18_per_ohm_m_s": {"600 K": 0.001, "900 K": 0.026}, "undoped_conductivity_over_relaxation_time_by_axis_1e18_per_ohm_m_s": {"a": {"600 K": 0.001, "900 K": 0.027}, "c": {"600 K": 0.001, "900 K": 0.025}}, "undoped_carriers_of_each_sign_per_cm3": {"600 K": 2200000000000000.0, "900 K": 7.5e+16}, "fermi_level_above_the_conduction_band_bottom_eV": {"300 K": [0.05, 0.24, 0.45, null], "600 K": [0.01, 0.2, 0.43, null], "900 K": [-0.07, 0.14, 0.39, null]}, "conductivity_mass_in_electron_masses": {"300 K": [0.064, 0.09, 0.2, null], "600 K": [0.075, 0.1, 0.2, null], "900 K": [0.1, 0.13, 0.22, null]}, "seebeck_mass_in_electron_masses": {"300 K": [0.056, 0.071, 0.45, null], "600 K": [0.064, 0.099, 0.45, null], "900 K": [0.1, 0.15, 0.48, null]}, "highest_power_factor_over_relaxation_time_1e10_W_per_m_K2_s": {"300 K": 5.9, "600 K": 22, "900 K": 46}, "doping_at_that_power_factor_per_cm3": {"300 K": 2e+20, "600 K": 2e+20, "900 K": 2e+20}, "seebeck_coefficient_at_that_power_factor_microvolt_per_K": {"300 K": -55, "600 K": -100, "900 K": -134}, "with_a_coefficient_of_at_least_100_microvolt_per_K": {"highest_power_factor_over_relaxation_time_1e10_W_per_m_K2_s": {"300 K": 0.88}, "doping_at_that_power_factor_per_cm3": {"300 K": 1e+18}, "seebeck_coefficient_at_that_power_factor_microvolt_per_K": {"300 K": -132}}, "gap_of_these_bands_eV": 0.82}, "structure": {"cell": {"a": 5.768, "c": 11.494}, "sites": [["Zn", "2a", 0, 0, 0], ["Zn", "2c", 0, 0.5, 0.25], ["Sn", "2b", 0, 0, 0.5], ["Ge", "2d", 0, 0.5, 0.75], ["As", "8g", 0.236, 0.2392, 0.8698]], "relaxed_in": "r²SCAN", "starting_structure": "a calculated one from the Open Quantum Materials Database"}, "ground_state": {"method": "r²SCAN", "program": "dft", "energy_above_hull_meV_per_atom": 6, "magnetic_order": "none"}, "notes_on_the_results": {"notes": ["The bands are r²SCAN's, corrected by a fit to HSE06's own levels at 44 k-points. Near the edges the fit misses a point that is left out of it by about 5 meV, on average.", "The bands have a gap of 0.82 eV, against a gap of 0.38 eV in r²SCAN with spin–orbit coupling. HSE06 was made self-consistent on a thin k-mesh, which can widen a narrow gap by about 0.05 eV.", "Within 0.3 eV of their bottom, the conduction bands have minima at Γ (one valley).", "The undoped values hang on the gap, and the coefficient above all on the assumption that electrons and holes have the same relaxation time. At 600 and 900 K they hold only for a perfect crystal, since a real one's defects can outnumber so few carriers. At 300 K the gap is too wide for the sums to give them.", "A null Seebeck coefficient at one doping is where the Fermi level would lie over 0.5 eV beyond the gap, which wasn't calculated.", "The highest power factor is sought among the dopings of 10¹⁷ to 10²¹ per cm³ that give the coefficient the carriers' own sign, and leave the Fermi level within 0.5 eV of the gap. At 300, 600 and 900 K it is still rising at one of those limits. At 300 K its coefficient is under 100 μV/K in size, so the carriers' own conduction of heat would leave a poor thermoelectric.", "The remaining notes are on the crystal's structure and ground state.", "In r²SCAN, a gap as narrow as this crystal's is often half the real one, or less."]}, "run_times": {"this_property": ["r²SCAN+SOC single point with band energies, 6 runs (8 atoms, 5×5×5 k-mesh): from 15 s (bands at 5 k-points) to 43 s (bands at 103 k-points) on 16 vCPUs (AMD EPYC), summing to 2.5 min.", "Gaussian-process model of a hybrid's correction to the bands, 3 runs: 1 to 2 s each on 4 vCPUs (Intel Xeon), summing to 5 s.", "HSE06+SOC single point with band energies, 2 runs (8 atoms, 16 k-points, light settings): 2.1 min (bands at 17 k-points) and 3.4 min (bands at 22 k-points) on 16 vCPUs (AMD EPYC).", "BoltzTraP2, band interpolation and Boltzmann transport (8 atoms, 14 bands, 215 irreducible k-points): 19 s on 4 vCPUs (Intel Xeon).", "BoltzTraP2, band interpolation and search for valleys (8 atoms, 14 bands, 215 irreducible k-points): 14 s on 4 vCPUs (Intel Xeon).", "Together these used 2.2 vCPU-hours."]}}